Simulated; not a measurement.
{"formula": "K2Zr(BO3)2", "space_group": "R-3m", "property": "point defect", "of": {"defect": "B vacancy"}, "method": {"name": "r²SCAN supercell at one k-point, searched from several starting structures in PBEsol, corrected for its size, and set against HSE06's band edges", "program": "VASP 6.6.1, with our DFT code for the band edges and the permittivity, and pydefect 0.10.1 for the correction", "known_error": "This sort of defect wasn't checked systematically, but donors' levels deeper than 0.1 eV were 0.4 eV from measured ones on average, and anion vacancies' 0.6 eV, and localised holes were up to 0.8 eV too deep; formation energies were 0.5 eV off for Schottky and Frenkel pairs, nearly all in halides, and a like calculation of neutral oxygen vacancies was 0.8 eV off."}, "notes": ["Charges from +3 to −3 were calculated, in a supercell of 66 atoms whose images lie 10.0 Å apart. There, at one mean-value k-point, away from Γ, VASP relaxed 37 defect structures with PBEsol, and then, with r²SCAN, the best at each charge that the defect held. A relaxation stops, often at its first step in the second functional, once it is predicted to gain under 4 meV more in the first or 8 meV in the second, and that gain is counted. One that runs out of steps may have up to 50 meV left. The size correction (after Kumagai and Oba) uses a static permittivity of 7.7 to 9.7 by axis.", "At a charge of −1 or above, the vacancy's holes can bond the anions around it in many ways. So further starting structures brought those anions together, or moved one towards the empty site. The most promising new structures, if any, were also relaxed in r²SCAN, and count where it finds them clearly lower. A still lower one isn't ruled out.", "The remaining notes are on the crystal's structure and ground state.", "The gap in r²SCAN is typically 20 to 30% too narrow, by our tests."], "caution": "Some of these results are doubtful; see the notes after them.", "values": {"host_band_gap_eV": 5.3, "stable_charges": [2, 1, -1, -2, -3], "transition_levels": [{"charges": "+2/+1", "above_valence_band_eV": 0.56, "below_conduction_band_eV": 4.73}, {"charges": "+1/-1", "above_valence_band_eV": 1.91, "below_conduction_band_eV": 3.39}, {"charges": "-1/-2", "above_valence_band_eV": null, "below_conduction_band_eV": null}, {"charges": "-2/-3", "above_valence_band_eV": 2.63, "below_conduction_band_eV": 2.67, "kind": "hole localised at the defect"}], "formation_energy_with_fermi_level_at_valence_band_top_eV": {"+2": 1.54, "+1": 2.1, "0": 4.17, "-1": 5.92, "-2": 8.3, "-3": 10.93}, "formation_energy_with_fermi_level_in_mid_gap_eV": 2.98, "growth_for_these_energies": {"favours_the_defect": "most", "chemical_potentials_from_elements_at_0_K_eV": {"B": -5.87}, "in_equilibrium_with": ["O₂ gas at 1000 K and 1 bar", "solid K₄B₂O₅ (structure by analogy)", "solid K₄Zr₅O₁₂ from the Materials Project"]}, "opposite_growth": {"chemical_potentials_from_elements_at_0_K_eV": {"B": -0.21}, "in_equilibrium_with": ["solid KBO₂ from the Materials Project", "solid ZrB₂ from the Materials Project", "solid K₂B₄O₇ from the Materials Project"], "adds_to_formation_energy_eV": 5.66}, "unpaired_electrons": {"+2": 1, "+1": 0, "-1": 0, "-2": 1, "-3": 0}, "capture_of_a_carrier": {"charge_before": -2, "captures": "electron", "zero_phonon_line_eV": 2.67, "relaxation_energy_eV": 1.41, "mean_phonon_energy_meV": 72, "huang_rhys_factor": 19.5, "classical_barrier_to_nonradiative_capture_eV": 0.28, "emission_peak_if_radiative_eV": 1.26, "emission_width_at_300_K_eV": 0.8}}, "structure": {"cell": {"a": 5.297, "c": 17.456}, "sites": [["K", "6c", 0, 0, 0.21], ["Zr", "3a", 0, 0, 0], ["B", "6c", 0, 0, 0.404], ["O", "18h", 0.15, 0.85, 0.5955]], "relaxed_in": "r²SCAN", "starting_structure": "a measured one from the Crystallography Open Database"}, "ground_state": {"method": "r²SCAN", "program": "our DFT code", "energy_above_hull_meV_per_atom": 0, "magnetic_order": "none"}, "notes_on_the_results": {"notes": ["Aligned by the mean electrostatic potential, HSE06's valence-band top lies 0.81 eV below r²SCAN's, and its conduction-band bottom 0.35 eV above r²SCAN's, whose gap is 4.13 eV with the supercell's settings. Unless it is said below, a deep level stays put while those edges move, so its depth changes by that edge's shift.", "The level (+1/−1) takes more than one electron at once (negative U), and there the charge 0 lies 0.16 eV higher. The level (−1/−2) isn't settled, since if the localised hole comes out too deep, it comes out too near the valence band. The crossing (−1/−3) doesn't depend on that, and lies 2.50 eV above the valence-band top. At the level (−2/−3) the hole is localised on a single O (one with 3 K and 1 Zr neighbours). Its energy is taken from the orbital that it empties, in the distorted cell with that orbital filled, since r²SCAN would spread it out, and moves with the valence-band top from r²SCAN to HSE06.", "At a charge of −3, its 3 nearest O (at first 1.38 Å away) move about 0.35 Å outwards. At a charge of −1, its 3 nearest O (at first 1.38 Å away) move by up to 0.4 Å outwards and 0.1 Å inwards, and two O have formed a bond of 1.43 Å. At a charge of +1, one O atom nearby moves 1.5 Å, into the empty site, and then has 2 O at 1.45 Å. At a charge of +2, with one unpaired electron and 92% of the atoms' spin on three O, one O atom nearby moves 1.6 Å, into the empty site, and then has 2 O at 1.36 Å. At a charge of −2 the defect has the localised hole. 72% of its orbital is on one O, with 8% on one Zr nearby. The O's bond to Zr, of 1.85 Å, lengthens by 0.19 Å, and its 3 bonds to K, of 2.62 to 2.67 Å, lengthen by between 0.00 and 0.11 Å.", "At a charge of −2 the defect can capture an electron from the conduction-band bottom, which frees 2.67 eV. The atoms then move, by 2.1 amu^½ Å in mass-weighted distance, and give 1.41 eV to phonons, so the emission peaks at 1.26 eV. Of that relaxation, 0.46 eV is the correction for the cell's size, mostly for the ions' polarisation beyond it. The motion and its forces are only those within the cell. By the forces that set off that motion, the phonons' mean energy is 72 meV, and so the Huang–Rhys factor is 20. That makes the band 0.75 eV wide at half its height in the cold, and 0.80 eV at 300 K. The two states' parabolas cross 0.28 eV up, which is the classical barrier to capture without light. Any error in HSE06's gap passes into these energies. Stiff modes rule the phonons' mean energy, so the Huang–Rhys factor is a lower bound. The electron is taken from its band's edge, though by this method it first traps itself in this crystal, by 0.34 eV, which would lower the zero-phonon line by as much. In our tests in GaN, this method's emission peaks were 0.15 to 0.9 eV too low.", "By this method a hole also traps itself in the perfect crystal, by 0.45 eV, so no more than the rest of its depth binds it to the defect.", "These numbers aren't settled, and are only for information. Counted from the valence-band top, the runs put the level (−1/−2) at 2.38 eV.", "O₂ is taken as no richer than at 1000 K and 1 bar, and all else is at 0 K. With the Fermi level less than 1.65 eV below the conduction-band bottom its energy is below zero, so it would form until it had pushed the Fermi level back.", "The size correction reaches 2.0 eV, so the energy at a charge of −3 is less sure. The level (+2/+1) lies inside r²SCAN's own valence band, and would leave the gap if it moved with that edge to HSE06's. By this method, the last hole at a charge of +2 is bound hardly more deeply, if at all, than one that traps itself in the perfect crystal, which gains 0.45 eV with its self-interaction avoided. So it may belong or pass to the host, and that charge may not be stable. The charge −2 is stable by only 0.12 eV, which is within this method's error, so it may not be stable at all. Only the nearest neighbours are listed, so longer bonds may be left out. HSE06 often makes so wide a gap too narrow, by a few tenths of an eV or, in the widest, by over 2 eV, so levels may lie further from one edge or both than is given, and one just inside the true gap may be missed. The edges' error also passes into the formation energies of charged states, and of those with a shallow or localised carrier."]}, "run_times": {"this_property": ["Our DFT code, r²SCAN single point (11 atoms, 108 k-points): 6 s on 4 vCPUs (Intel Xeon).", "Our DFT code, HSE06 single point with band energies (11 atoms, 50 k-points, bands at 1 k-point): 9 s on 16 vCPUs (AMD EPYC).", "Our DFT code, r²SCAN single point with band energies (11 atoms, 196 k-points, bands at 4 k-points): 6 s on 4 vCPUs (Intel Xeon).", "Our DFT code, r²SCAN DFPT Γ-point phonons, permittivity and Born charges with their ground state (11 atoms, 108 k-points, further k-points of its own for the field's response): 14 s on 16 vCPUs (Intel Xeon).", "pydefect, finite-size charge corrections, 46 runs: 2 to 5 s each on 4 vCPUs, summing to 1.9 min.", "Its runs, timed or not, include those on the perfect crystal, and any on an element, but not those behind its hull of competing phases."]}}